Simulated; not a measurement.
{"formula": "Ac2Rh", "space_group": "R-3m", "property": "electric field gradients and quadrupole couplings", "method": {"name": "r²SCAN+rVV10", "program": "dft", "known_error": "These runs use the DFT code's usual PAW data, as the ground state did."}, "notes": ["The gradients are for atoms at rest. Vzz is the tensor's principal value of largest size.", "We haven't compared a gradient at Ac with measurement, so the known error doesn't cover it.", "The gradients are those of the magnetic state, whose order, uneven filling of the orbitals or slight distortion can give a site a gradient or an asymmetry that the structure's symmetry forbids. Where it makes a site's atoms differ, the largest is given.", "The values leave out spin–orbit coupling."], "caution": "Some of these results are doubtful; see the notes after them.", "structure": {"cell": {"a": 4.347, "c": 19.846}, "sites": [["Ac", "6c", 0, 0, 0.254], ["Rh", "3a", 0, 0, 0]], "relaxed_in": "r²SCAN+rVV10", "starting_structure": "a guess, made by putting other elements into another crystal's structure, and relaxing or resizing it with learned potentials"}, "values": {"sites": {"Ac": {"Vzz_1e21_V_per_m2": 11.9, "asymmetry": 0.0, "Vzz_axis": "along c"}, "Rh": {"Vzz_1e21_V_per_m2": -1.46, "asymmetry": 0.0}}}, "ground_state": {"method": "r²SCAN+rVV10", "program": "dft", "energy_above_hull_meV_per_atom": 0, "magnetic_order": "ferromagnetic", "kind_of_order_is_decided_in_this_method": false}, "notes_on_the_results": {"notes": ["At Rh, a coarser mesh of k-points may change the gradient by up to a quarter, or by 0.04 × 10²¹ V/m² where it is small.", "The remaining notes are on the crystal's structure and ground state.", "Learned potentials relaxed some other structures of this formula and put them higher, and DFT didn't calculate them, so one may still be lower.", "The magnetic order is undecided, since the lowest states are too close to rank with confidence. DFT often gives a metal weak moments that the real one lacks, so this one's may not be real."]}, "run_times": {"this_property": ["r²SCAN+rVV10 single point with electric field gradients (3 atoms, 10,584 k-points, spin-polarised): 2.5 min on 16 vCPUs (Intel Xeon).", "r²SCAN+rVV10 single point with electric field gradients on a coarser k-mesh as a check (3 atoms, 4,000 k-points, spin-polarised): 3.2 min on 4 vCPUs (Intel Xeon).", "Together these used 53 vCPU-minutes."]}}